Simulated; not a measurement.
{"formula": "Zr2V3Si4", "space_group": "P2_1/c", "property": "optical response and colour of a metal", "method": {"name": "r²SCAN", "program": "dft", "known_error": "In our tests on 21 metals, its reflectance near 633 nm missed the measured one by 4 percentage points in the median, but by 19 to 28 in copper, TiN and AuAl₂, and in an earlier test by 38 in VN."}, "notes": ["The spectrum is that of independent particles, without local fields or spin–orbit coupling. The free electrons' damping isn't calculated, but taken as 0.1 eV. The transitions between bands are smeared by 0.1 eV, and their lifetimes, which would smooth peaks and dips, are left out.", "A reflectance is a flat surface's at normal incidence, and the colour is that of its mirror reflection in daylight. They and ε are means over polarisations. The film is free-standing and has that mean ε, and the sunlight is AM1.5G. The sphere is far smaller than the wavelength, and a value for a range is a mean over photon energy.", "The lowest plasmon is taken as the first energy at which ε₁ rises through zero with an ε₂ under 2, or under 5 if that zero is sharp. The strongest peak of energy loss can lie far higher. Over 8 eV ε₁ often grazes zero, so the plasmon can be many eV wide, and another zero could have counted. Its energy hasn't been tested against measurement."], "values": {"unscreened_plasma_energy_of_free_electrons_eV": 2.79, "least_unscreened_plasma_energy_over_polarisations_eV": 2.6, "polarisation_of_plasmon_and_onset": "in the direction in which the crystal conducts best", "lowest_plasmon_eV": 19.16, "interband_onset_eV": null, "reflectance_percent": {"450 nm": 45, "550 nm": 47, "633 nm": 51, "650 nm": 51}, "permittivity_at_633_nm": {"ε1": 2.2, "ε2": 19}, "interband_ε2": {"0.5 eV": 57, "0.75 eV": 50, "1 eV": 36, "1.25 eV": 28, "1.5 eV": 24, "2 eV": 18, "3 eV": 13, "5 eV": 10}, "colour_CIELAB": {"L*": 75, "a*": 2, "b*": 3, "C*": 4}, "sunlight_absorbed_by_an_opaque_piece_percent": 46, "daylight_through_a_10_nm_film_percent": 27, "width_of_hyperbolic_range_eV": 0.0, "absorption_of_a_small_sphere_in_water_um2_per_um3": {"400 to 700 nm": 14, "700 to 1350 nm": 5.4}, "mean_interband_ε2_from_800_to_2500_nm": 38}, "structure": {"cell": {"a": 6.615, "b": 6.606, "c": 6.496, "beta": 109.48}, "sites": [["Zr", "4e", 0.3098, 0.1705, 0.4394], ["V", "2a", 0, 0, 0], ["V", "4e", 0.2462, 0.6708, 0.2526], ["Si", "4e", 0, 0.1281, 0.6305], ["Si", "4e", 0.4188, 0.5423, 0.6394]], "relaxed_in": "r²SCAN", "starting_structure": "a calculated one from the Alexandria database"}, "ground_state": {"method": "r²SCAN", "program": "dft", "energy_above_hull_meV_per_atom": 0, "magnetic_order": "none"}, "notes_on_the_results": {"notes": ["The free electrons' plasma energy is 2.79 eV (3.0 along b, 2.8 nearly perpendicular to the ab plane and 2.6 at 3° from a). The plasmon is given for light polarised in the direction in which the crystal conducts best. That polarisation's ε₁ first rises through zero at 0.48 eV, but with an ε₂ of 59 that is too damped to count as a plasmon. The lowest zero that is sharp, or has little loss, is the plasmon at 19.16 eV.", "For light polarised in the direction in which the crystal conducts best, the ε₂ of the transitions between bands is already over 1 at 0.3 eV, the lowest energy that is looked at, so no onset is given. A clear window, in which it stays under 1 just above the plasmon, is looked for only where the plasmon lies under 5 eV.", "The absorption of a small sphere of it in water has no strong, clear peak between 0.5 and 5 eV, but rises to 41 μm² per μm³ by 5 eV. The sphere's plasmon needs ε₁ near −3.5 and a small ε₂.", "From 6.13 eV to 7.30 eV, ε₁ is negative for one polarisation and positive for another, and that is the widest of several such stretches. But to count as hyperbolic it has to be larger in size than ε₂ in both, and no such range is 0.05 eV wide. Within that stretch it comes nearest at 6.56 eV, where ε is −0.63 + 9.3i at 7° from a and 1.0 + 10i nearly perpendicular to the ab plane."]}, "run_times": {"this_property": ["r²SCAN single point with independent-particle optics (18 atoms, 240 k-points, 120-point k-mesh for the optics, 214 bands, k·p interpolation between the k-points): 59 s on 16 vCPUs (AMD EPYC)."]}}